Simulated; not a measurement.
{"material": "amorphous Ca₀.₇Ga₀.₃O₀.₉₉N₀.₁₁ on Ge", "family": "amorphous insulators on silicon, germanium and other cubic channels", "design": {"channel": "Ge", "host": "Ca", "guest": "Ga", "share": 0.3, "nitrogen": 0.1}, "what": "one periodic stack of amorphous Ca₀.₇Ga₀.₃O₀.₉₉N₀.₁₁ and Ge(001), with two interfaces", "formula": "Ca49Ga21Ge88N9O83", "method": "A stack is periodic, with two abrupt interfaces on Ge(001), and has no native oxide, interlayer, hydrogen or fixed charge. The insulator has just enough extra anions to take the electrons of the faces' cut bonds. The insulator was melted and quenched between the faces by the learned potential PET-MAD, with every mass set to 25 u, under restraints that keep the channel whole, its back bonds free of anions, the anions apart and the film unpolarised. Then r²SCAN relaxed it for up to about eight steps at one k-point, with the channel's inner planes held, and lined up the two sides by the potentials at their atoms. The insulator's edges are medians over 6 cells of the glass alone, which PET-MAD quenched and r²SCAN relaxed. They are from PBE0 with 1/ε∞ of exact exchange, in one snapshot of PET-MAD's zero-point and 300 K vibrations. The channel's edges are HSE06's at r²SCAN's lattice, with the valence edge raised as spin–orbit coupling raises r²SCAN's. The code is our DFT code, but for the channel's lattice and spin–orbit shift and the glass's ε∞, which are VASP's.", "check_against_measurements": {"summary": "This method failed its check, against internal photoemission from one group on 12 channels and photoemission from seven groups on silicon. Between channels, a change in the insulator's conduction edge over the channel's valence edge was 0.68 eV off (root mean square), where 0.5 was allowed and predicting no change gives 0.70. A change of insulator was 0.69 eV off for electrons, against 0.64, and 0.87 for holes, against 0.92. Without silica, both were about twice as far off as predicting no change. Against internal photoemission, the conduction edges of insulators other than silica lay 0.5 eV too low on silicon, on average, and 0.5 eV too high on germanium. Barriers for holes were 0.7 eV too high on average, and Al₂O₃'s and HfO₂'s on silicon 0.9 to 2.3 eV too high. Nine of the alloy channels weren't compared, SiGe among them. The channel's gap, which the barrier for electrons subtracts, is unchecked, as are the density, the permittivity and the bonds.", "properties": {}}, "caveats": ["The potential feels no long-range field, and it sets where the ions near the interface end up, and so the interface's dipole. Melting eight pairs again in r²SCAN moved their mean barriers by up to 0.7 eV, and the standard errors leave that out.", "A stack has a gap if r²SCAN gives it over 0.3 eV at its one k-point. The others are averaged in, and the mean is unsound if they are the majority.", "By our own rule, a cell is partly crystallised if its cations' strongest Bragg peak is over half a perfect crystal's. Glassy ones have 0.15 to 0.4 of it, and some lie between.", "The hybrid's gaps of these glasses can miss those of real films by about 2 eV either way. Silica's is 9.9 eV against a measured 8.9 (Afanas'ev and Stesmans, 2000)."], "this_stack": {"electron_barrier_ev": 1.978, "hole_barrier_ev": 1.738, "r2scan_gap_at_one_k_point_ev": 0.822}, "mean_of_all_stacks": {"electron_barrier_ev": 1.642, "hole_barrier_ev": 2.074, "percent_with_a_gap": 80.0}, "partly_crystallised": false, "strongest_bragg_peak_of_the_cations": 0.219, "mean_atom_of_the_channel_faces": {"bonds_to_insulator_anions": 2.0, "bonds_to_insulator_cations": 0.0, "bonds_along_the_face": 0.0, "share_with_under_four_bonds": 0.0}, "largest_force_left_ev_angstrom": 0.076, "quench_ps": 14.1, "structure_from_learned_potential": {"lattice_angstrom": [[11.361, 0.0, 0.0], [0.0, 11.361, 0.0], [0.0, 0.0, 34.994]], "sites_fractional": [["Ge", 0.0139, 0.0367, 0.4073], ["Ge", 0.2399, 0.2365, 0.4066], ["Ge", 0.99, 0.4859, 0.4095], ["Ge", 0.2908, 0.7766, 0.4036], ["Ge", 0.4923, 0.9906, 0.4032], ["Ge", 0.7638, 0.2663, 0.4022], ["Ge", 0.549, 0.5203, 0.408], ["Ge", 0.7484, 0.7309, 0.4087], ["Ge", 0.1304, 0.3794, 0.3676], ["Ge", 0.3736, 0.1251, 0.3645], ["Ge", 0.1295, 0.8813, 0.368], ["Ge", 0.3934, 0.6235, 0.3673], ["Ge", 0.6273, 0.3786, 0.3625], ["Ge", 0.8775, 0.129, 0.3627], ["Ge", 0.6344, 0.8709, 0.3674], ["Ge", 0.8836, 0.6247, 0.366], ["Ge", 0.006, 0.2568, 0.3247], ["Ge", 0.2502, 0.0021, 0.3245], ["Ge", 0.004, 0.7532, 0.3261], ["Ge", 0.2552, 0.5045, 0.327], ["Ge", 0.4993, 0.2503, 0.3248], ["Ge", 0.7503, 0.9989, 0.3254], ["Ge", 0.5072, 0.7528, 0.3252], ["Ge", 0.7557, 0.5044, 0.3243], ["Ge", 0.125, 0.125, 0.2841], ["Ge", 0.375, 0.375, 0.2841], ["Ge", 0.125, 0.625, 0.2841], ["Ge", 0.375, 0.875, 0.2841], ["Ge", 0.625, 0.125, 0.2841], ["Ge", 0.875, 0.375, 0.2841], ["Ge", 0.625, 0.625, 0.2841], ["Ge", 0.875, 0.875, 0.2841], ["Ge", 0.0, 0.0, 0.2435], ["Ge", 0.25, 0.25, 0.2435], ["Ge", 0.0, 0.5, 0.2435], ["Ge", 0.25, 0.75, 0.2435], ["Ge", 0.5, 0.0, 0.2435], ["Ge", 0.75, 0.25, 0.2435], ["Ge", 0.5, 0.5, 0.2435], ["Ge", 0.75, 0.75, 0.2435], ["Ge", 0.125, 0.375, 0.2029], ["Ge", 0.375, 0.125, 0.2029], ["Ge", 0.125, 0.875, 0.2029], ["Ge", 0.375, 0.625, 0.2029], ["Ge", 0.625, 0.375, 0.2029], ["Ge", 0.875, 0.125, 0.2029], ["Ge", 0.625, 0.875, 0.2029], ["Ge", 0.875, 0.625, 0.2029], ["Ge", 0.0, 0.25, 0.1623], ["Ge", 0.25, 0.0, 0.1623], ["Ge", 0.0, 0.75, 0.1623], ["Ge", 0.25, 0.5, 0.1623], ["Ge", 0.5, 0.25, 0.1623], ["Ge", 0.75, 0.0, 0.1623], ["Ge", 0.5, 0.75, 0.1623], ["Ge", 0.75, 0.5, 0.1623], ["Ge", 0.125, 0.125, 0.1217], ["Ge", 0.375, 0.375, 0.1217], ["Ge", 0.125, 0.625, 0.1217], ["Ge", 0.375, 0.875, 0.1217], ["Ge", 0.625, 0.125, 0.1217], ["Ge", 0.875, 0.375, 0.1217], ["Ge", 0.625, 0.625, 0.1217], ["Ge", 0.875, 0.875, 0.1217], ["Ge", 0.005, 0.9938, 0.0805], ["Ge", 0.2463, 0.2496, 0.0808], ["Ge", 0.9955, 0.5047, 0.0785], ["Ge", 0.25, 0.7452, 0.0778], ["Ge", 0.497, 0.0034, 0.0809], ["Ge", 0.7488, 0.2471, 0.0817], ["Ge", 0.4958, 0.5068, 0.0804], ["Ge", 0.7453, 0.7504, 0.0786], ["Ge", 0.1257, 0.3758, 0.0393], ["Ge", 0.3633, 0.1183, 0.0405], ["Ge", 0.1146, 0.8599, 0.0369], ["Ge", 0.3778, 0.6255, 0.0332], ["Ge", 0.6174, 0.3729, 0.0443], ["Ge", 0.8765, 0.1188, 0.0425], ["Ge", 0.6178, 0.8815, 0.0386], ["Ge", 0.8567, 0.6173, 0.0355], ["Ge", 0.9701, 0.2697, 0.0036], ["Ge", 0.2398, 0.9897, 0.9986], ["Ge", 0.9716, 0.7481, 0.9933], ["Ge", 0.2784, 0.4618, 0.9963], ["Ge", 0.4884, 0.2537, 0.0047], ["Ge", 0.7747, 0.9801, 0.9997], ["Ge", 0.4726, 0.7934, 0.9931], ["Ge", 0.729, 0.4769, 0.9959], ["O", 0.0091, 0.5388, 0.5466], ["Ca", 0.939, 0.6627, 0.8815], ["Ga", 0.8027, 0.3393, 0.859], ["Ca", 0.4085, 0.8066, 0.7337], ["O", 0.6179, 0.9141, 0.8769], ["Ga", 0.0562, 0.6962, 0.7939], ["O", 0.6973, 0.3095, 0.7315], ["O", 0.7615, 0.9385, 0.6041], ["O", 0.0949, 0.3423, 0.4985], ["O", 0.6062, 0.7868, 0.5634], ["O", 0.4676, 0.7069, 0.4995], ["O", 0.5517, 0.3094, 0.5996], ["O", 0.2327, 0.5587, 0.5213], ["O", 0.0133, 0.8081, 0.5001], ["Ca", 0.3615, 0.8818, 0.4944], ["O", 0.4505, 0.2947, 0.5287], ["Ca", 0.0516, 0.4477, 0.8285], ["Ca", 0.0397, 0.745, 0.4423], ["O", 0.7083, 0.92, 0.7791], ["O", 0.0694, 0.2954, 0.8771], ["Ga", 0.3654, 0.2792, 0.7123], ["Ca", 0.3589, 0.5678, 0.4729], ["O", 0.3826, 0.8916, 0.423], ["N", 0.766, 0.6273, 0.5175], ["Ca", 0.5583, 0.4747, 0.7258], ["O", 0.4209, 0.0781, 0.5984], ["Ca", 0.7577, 0.2451, 0.9424], ["Ca", 0.7997, 0.7331, 0.781], ["Ga", 0.851, 0.498, 0.5431], ["O", 0.6495, 0.4009, 0.8684], ["Ca", 0.8871, 0.8436, 0.6454], ["O", 0.9782, 0.7362, 0.7513], ["O", 0.827, 0.7959, 0.4481], ["Ga", 0.7197, 0.5107, 0.9059], ["N", 0.6564, 0.4561, 0.9512], ["O", 0.3556, 0.8974, 0.9746], ["Ca", 0.2708, 0.4992, 0.749], ["Ca", 0.7545, 0.0141, 0.8358], ["Ca", 0.0579, 0.2064, 0.7434], ["O", 0.3413, 0.8943, 0.6776], ["Ca", 0.5126, 0.9949, 0.6596], ["O", 0.2025, 0.0786, 0.6417], ["O", 0.9309, 0.0287, 0.4515], ["Ga", 0.5852, 0.3724, 0.6464], ["Ca", 0.5522, 0.0077, 0.9342], ["O", 0.8414, 0.6495, 0.6488], ["Ca", 0.6928, 0.6888, 0.693], ["N", 0.6645, 0.6109, 0.4266], ["O", 0.1322, 0.5542, 0.8806], ["O", 0.7365, 0.6676, 0.8941], ["O", 0.8727, 0.4555, 0.8927], ["O", 0.4419, 0.3647, 0.6742], ["O", 0.7196, 0.2337, 0.4499], ["O", 0.3177, 0.2779, 0.4468], ["Ga", 0.0913, 0.5025, 0.5001], ["O", 0.2405, 0.7229, 0.4476], ["O", 0.1696, 0.0428, 0.7293], ["Ca", 0.1007, 0.7403, 0.5567], ["O", 0.0274, 0.9026, 0.5914], ["O", 0.816, 0.8482, 0.7057], ["O", 0.2194, 0.5007, 0.9523], ["Ga", 0.0772, 0.9145, 0.8589], ["O", 0.8209, 0.1885, 0.8786], ["Ca", 0.3639, 0.6742, 0.5628], ["O", 0.71, 0.5888, 0.7475], ["Ga", 0.8966, 0.9861, 0.5763], ["Ga", 0.9783, 0.9712, 0.5014], ["O", 0.1418, 0.2774, 0.801], ["Ca", 0.6926, 0.6188, 0.6021], ["Ca", 0.7401, 0.4607, 0.4692], ["Ga", 0.6952, 0.9301, 0.727], ["O", 0.9808, 0.2375, 0.9549], ["N", 0.0134, 0.5529, 0.4547], ["Ca", 0.0118, 0.6574, 0.6956], ["Ca", 0.8612, 0.4456, 0.6492], ["N", 0.1595, 0.0732, 0.8578], ["O", 0.0542, 0.8364, 0.6763], ["O", 0.2205, 0.6636, 0.6082], ["Ca", 0.1674, 0.4755, 0.5885], ["O", 0.3552, 0.4532, 0.6001], ["Ca", 0.0148, 0.2675, 0.5542], ["Ca", 0.5681, 0.1665, 0.7515], ["N", 0.3345, 0.3474, 0.8624], ["O", 0.6088, 0.5312, 0.6562], ["O", 0.8407, 0.3549, 0.5161], ["Ca", 0.5495, 0.7255, 0.8904], ["Ca", 0.2555, 0.2386, 0.5102], ["Ca", 0.1924, 0.8455, 0.636], ["O", 0.3822, 0.3493, 0.98], ["Ga", 0.2843, 0.4963, 0.8737], ["Ga", 0.1029, 0.4133, 0.6838], ["O", 0.013, 0.6947, 0.9482], ["O", 0.0586, 0.0965, 0.5182], ["O", 0.877, 0.3474, 0.8128], ["Ca", 0.83, 0.4364, 0.7575], ["O", 0.3552, 0.0686, 0.5175], ["Ca", 0.2834, 0.7481, 0.8314], ["Ca", 0.5064, 0.2446, 0.4671], ["O", 0.8654, 0.8614, 0.9805], ["Ca", 0.9794, 0.1751, 0.8286], ["O", 0.2648, 0.8419, 0.5485], ["O", 0.0538, 0.3711, 0.6353], ["Ca", 0.7176, 0.0409, 0.4767], ["Ca", 0.73, 0.2459, 0.5779], ["Ca", 0.2054, 0.6867, 0.9263], ["Ca", 0.5074, 0.3291, 0.8238], ["Ca", 0.2228, 0.0306, 0.569], ["Ga", 0.4751, 0.1171, 0.5504], ["Ca", 0.9887, 0.9312, 0.7307], ["O", 0.1143, 0.8385, 0.8119], ["Ga", 0.8438, 0.7679, 0.5033], ["O", 0.413, 0.6088, 0.7224], ["O", 0.2022, 0.833, 0.8853], ["O", 0.3712, 0.8928, 0.7968], ["Ca", 0.783, 0.8596, 0.9166], ["Ga", 0.4704, 0.4071, 0.5666], ["Ca", 0.0464, 0.414, 0.9249], ["O", 0.9345, 0.621, 0.8194], ["Ca", 0.0266, 0.1651, 0.641], ["O", 0.6671, 0.0756, 0.7027], ["Ca", 0.3552, 0.5654, 0.6585], ["O", 0.9051, 0.1438, 0.5882], ["Ga", 0.6731, 0.9355, 0.5588], ["O", 0.8766, 0.3709, 0.4208], ["O", 0.5201, 0.4437, 0.4517], ["O", 0.112, 0.1521, 0.4242], ["Ca", 0.3317, 0.2408, 0.6209], ["O", 0.1855, 0.597, 0.7958], ["O", 0.58, 0.1535, 0.8137], ["O", 0.7264, 0.2878, 0.6513], ["O", 0.5607, 0.1953, 0.9642], ["N", 0.9223, 0.9166, 0.8754], ["O", 0.1664, 0.049, 0.9595], ["O", 0.7924, 0.4496, 0.5889], ["O", 0.8489, 0.3677, 0.9916], ["O", 0.4032, 0.1271, 0.6998], ["O", 0.5728, 0.8505, 0.7027], ["Ga", 0.6023, 0.6697, 0.5249], ["N", 0.6301, 0.0818, 0.5373], ["Ca", 0.198, 0.0107, 0.7917], ["O", 0.4334, 0.3377, 0.757], ["O", 0.9851, 0.0625, 0.7801], ["O", 0.4336, 0.1031, 0.8961], ["Ca", 0.0047, 0.1039, 0.9111], ["Ga", 0.2042, 0.2401, 0.8512], ["O", 0.9644, 0.4424, 0.71], ["Ca", 0.4803, 0.009, 0.8389], ["O", 0.5434, 0.5504, 0.5578], ["O", 0.7462, 0.037, 0.9534], ["Ca", 0.2731, 0.0025, 0.908], ["Ga", 0.2639, 0.034, 0.6885], ["O", 0.1849, 0.5493, 0.6904], ["O", 0.1965, 0.2452, 0.5737], ["Ga", 0.7675, 0.206, 0.6962], ["Ca", 0.4485, 0.2895, 0.9171], ["O", 0.9218, 0.1643, 0.6948], ["O", 0.5465, 0.0523, 0.4449], ["O", 0.376, 0.6278, 0.8778], ["N", 0.8281, 0.9256, 0.5255], ["O", 0.2062, 0.3096, 0.7087], ["Ca", 0.9571, 0.2445, 0.4702], ["O", 0.5479, 0.7967, 0.9494]]}, "structure_after_r2scan": {"lattice_angstrom": [[11.361, 0.0, 0.0], [0.0, 11.361, 0.0], [0.0, 0.0, 34.994]], "sites_fractional": [["Ge", 0.0145, 0.0352, 0.4056], ["Ge", 0.24, 0.234, 0.4064], ["Ge", 0.9847, 0.4848, 0.4099], ["Ge", 0.2829, 0.7707, 0.4021], ["Ge", 0.4839, 0.9844, 0.4049], ["Ge", 0.7634, 0.2634, 0.4017], ["Ge", 0.5457, 0.5168, 0.4081], ["Ge", 0.7418, 0.7298, 0.4089], ["Ge", 0.1297, 0.3796, 0.3688], ["Ge", 0.3733, 0.1229, 0.3649], ["Ge", 0.1281, 0.8796, 0.3667], ["Ge", 0.3922, 0.6225, 0.3667], ["Ge", 0.6258, 0.3766, 0.3629], ["Ge", 0.8769, 0.1276, 0.3621], ["Ge", 0.6299, 0.871, 0.3682], ["Ge", 0.8797, 0.6248, 0.3662], ["Ge", 0.006, 0.257, 0.3247], ["Ge", 0.2501, 0.0015, 0.3239], ["Ge", 0.0016, 0.7512, 0.3253], ["Ge", 0.2538, 0.5033, 0.3265], ["Ge", 0.4988, 0.2489, 0.3245], ["Ge", 0.7482, 0.9973, 0.3251], ["Ge", 0.5059, 0.7521, 0.3247], ["Ge", 0.7537, 0.5027, 0.3241], ["Ge", 0.125, 0.125, 0.2841], ["Ge", 0.375, 0.375, 0.2841], ["Ge", 0.125, 0.625, 0.2841], ["Ge", 0.375, 0.875, 0.2841], ["Ge", 0.625, 0.125, 0.2841], ["Ge", 0.875, 0.375, 0.2841], ["Ge", 0.625, 0.625, 0.2841], ["Ge", 0.875, 0.875, 0.2841], ["Ge", 0.0, 0.0, 0.2435], ["Ge", 0.25, 0.25, 0.2435], ["Ge", 0.0, 0.5, 0.2435], ["Ge", 0.25, 0.75, 0.2435], ["Ge", 0.5, 0.0, 0.2435], ["Ge", 0.75, 0.25, 0.2435], ["Ge", 0.5, 0.5, 0.2435], ["Ge", 0.75, 0.75, 0.2435], ["Ge", 0.125, 0.375, 0.2029], ["Ge", 0.375, 0.125, 0.2029], ["Ge", 0.125, 0.875, 0.2029], ["Ge", 0.375, 0.625, 0.2029], ["Ge", 0.625, 0.375, 0.2029], ["Ge", 0.875, 0.125, 0.2029], ["Ge", 0.625, 0.875, 0.2029], ["Ge", 0.875, 0.625, 0.2029], ["Ge", 0.0, 0.25, 0.1623], ["Ge", 0.25, 0.0, 0.1623], ["Ge", 0.0, 0.75, 0.1623], ["Ge", 0.25, 0.5, 0.1623], ["Ge", 0.5, 0.25, 0.1623], ["Ge", 0.75, 0.0, 0.1623], ["Ge", 0.5, 0.75, 0.1623], ["Ge", 0.75, 0.5, 0.1623], ["Ge", 0.125, 0.125, 0.1217], ["Ge", 0.375, 0.375, 0.1217], ["Ge", 0.125, 0.625, 0.1217], ["Ge", 0.375, 0.875, 0.1217], ["Ge", 0.625, 0.125, 0.1217], ["Ge", 0.875, 0.375, 0.1217], ["Ge", 0.625, 0.625, 0.1217], ["Ge", 0.875, 0.875, 0.1217], ["Ge", 0.0054, 0.9934, 0.0813], ["Ge", 0.2476, 0.2497, 0.0815], ["Ge", 0.997, 0.5038, 0.0792], ["Ge", 0.2506, 0.7446, 0.0786], ["Ge", 0.4976, 0.004, 0.0817], ["Ge", 0.7493, 0.2472, 0.0823], ["Ge", 0.4959, 0.5067, 0.0812], ["Ge", 0.7469, 0.7503, 0.0797], ["Ge", 0.128, 0.376, 0.0399], ["Ge", 0.3666, 0.1209, 0.0411], ["Ge", 0.1173, 0.8613, 0.0379], ["Ge", 0.3791, 0.6263, 0.0338], ["Ge", 0.6189, 0.374, 0.0454], ["Ge", 0.879, 0.1203, 0.0435], ["Ge", 0.6216, 0.8837, 0.0402], ["Ge", 0.8597, 0.6183, 0.0369], ["Ge", 0.9741, 0.2689, 0.0045], ["Ge", 0.2457, 0.9893, 0.0008], ["Ge", 0.9723, 0.751, 0.9953], ["Ge", 0.2789, 0.4639, 0.9969], ["Ge", 0.4896, 0.2582, 0.0052], ["Ge", 0.7763, 0.9831, 0.0013], ["Ge", 0.4789, 0.7949, 0.9952], ["Ge", 0.7342, 0.4765, 0.9985], ["O", 0.0076, 0.5409, 0.5465], ["Ca", 0.9353, 0.667, 0.8804], ["Ga", 0.7987, 0.3397, 0.8604], ["Ca", 0.4081, 0.8073, 0.7344], ["O", 0.6169, 0.9156, 0.879], ["Ga", 0.06, 0.6959, 0.7945], ["O", 0.7032, 0.3089, 0.7331], ["O", 0.7617, 0.9405, 0.6038], ["O", 0.0927, 0.3444, 0.4972], ["O", 0.6029, 0.7905, 0.5635], ["O", 0.4684, 0.7137, 0.4989], ["O", 0.5547, 0.3137, 0.5998], ["O", 0.2302, 0.5589, 0.5202], ["O", 0.0091, 0.8065, 0.4985], ["Ca", 0.3794, 0.9005, 0.4943], ["O", 0.4524, 0.3, 0.53], ["Ca", 0.0477, 0.449, 0.8297], ["Ca", 0.0303, 0.7424, 0.4406], ["O", 0.7051, 0.9204, 0.7798], ["O", 0.0649, 0.2977, 0.8778], ["Ga", 0.3676, 0.2788, 0.7137], ["Ca", 0.3595, 0.5733, 0.4726], ["O", 0.3709, 0.8861, 0.4233], ["N", 0.7633, 0.6277, 0.5182], ["Ca", 0.5614, 0.4737, 0.7267], ["O", 0.4228, 0.0836, 0.5995], ["Ca", 0.7599, 0.2479, 0.944], ["Ca", 0.8072, 0.7389, 0.7767], ["Ga", 0.8498, 0.4991, 0.5435], ["O", 0.6448, 0.3981, 0.8719], ["Ca", 0.8826, 0.8452, 0.6456], ["O", 0.9918, 0.7422, 0.7509], ["O", 0.8155, 0.7981, 0.4487], ["Ga", 0.7191, 0.512, 0.9079], ["N", 0.6624, 0.4556, 0.9538], ["O", 0.3628, 0.8976, 0.9779], ["Ca", 0.2723, 0.5016, 0.7494], ["Ca", 0.7518, 0.0105, 0.8367], ["Ca", 0.0611, 0.2067, 0.7433], ["O", 0.3399, 0.8948, 0.6782], ["Ca", 0.5108, 0.9987, 0.6605], ["O", 0.2029, 0.0832, 0.6434], ["O", 0.9312, 0.0229, 0.4494], ["Ga", 0.5866, 0.3735, 0.6469], ["Ca", 0.5521, 0.0098, 0.9356], ["O", 0.8383, 0.6518, 0.6489], ["Ca", 0.6878, 0.6895, 0.6924], ["N", 0.6601, 0.6083, 0.427], ["O", 0.1287, 0.557, 0.882], ["O", 0.734, 0.6686, 0.8957], ["O", 0.8701, 0.4565, 0.8936], ["O", 0.4461, 0.3631, 0.6758], ["O", 0.7154, 0.2241, 0.4481], ["O", 0.3172, 0.2717, 0.4471], ["Ga", 0.0866, 0.5047, 0.4994], ["O", 0.2279, 0.705, 0.4435], ["O", 0.1708, 0.0428, 0.7304], ["Ca", 0.1036, 0.7458, 0.5541], ["O", 0.029, 0.9067, 0.5898], ["O", 0.8155, 0.8438, 0.7083], ["O", 0.2171, 0.5027, 0.9536], ["Ga", 0.0774, 0.9159, 0.8612], ["O", 0.8193, 0.1895, 0.8803], ["Ca", 0.3648, 0.6867, 0.5611], ["O", 0.715, 0.59, 0.7464], ["Ga", 0.8962, 0.9885, 0.5757], ["Ga", 0.9741, 0.9694, 0.5], ["O", 0.1367, 0.28, 0.8019], ["Ca", 0.6903, 0.6201, 0.6022], ["Ca", 0.7486, 0.4656, 0.4683], ["Ga", 0.694, 0.9313, 0.7274], ["O", 0.982, 0.2388, 0.9557], ["N", 0.9954, 0.5522, 0.4561], ["Ca", 0.0147, 0.6604, 0.6953], ["Ca", 0.8639, 0.4489, 0.6495], ["N", 0.1553, 0.0755, 0.8585], ["O", 0.0509, 0.8397, 0.675], ["O", 0.221, 0.6721, 0.6058], ["Ca", 0.167, 0.484, 0.5889], ["O", 0.3523, 0.4497, 0.6021], ["Ca", 0.0126, 0.2691, 0.5529], ["Ca", 0.5725, 0.1671, 0.7526], ["N", 0.3303, 0.3474, 0.8642], ["O", 0.6026, 0.5342, 0.6561], ["O", 0.8378, 0.3551, 0.5167], ["Ca", 0.5478, 0.728, 0.8921], ["Ca", 0.2595, 0.2538, 0.5113], ["Ca", 0.1907, 0.8511, 0.6353], ["O", 0.3836, 0.3532, 0.9807], ["Ga", 0.2806, 0.4975, 0.8745], ["Ga", 0.1073, 0.4164, 0.6843], ["O", 0.0117, 0.697, 0.9504], ["O", 0.0492, 0.0984, 0.5166], ["O", 0.8713, 0.3494, 0.8143], ["Ca", 0.8333, 0.4385, 0.7581], ["O", 0.3542, 0.0812, 0.5183], ["Ca", 0.2839, 0.7484, 0.8335], ["Ca", 0.5057, 0.2421, 0.4684], ["O", 0.8643, 0.8625, 0.9831], ["Ca", 0.9751, 0.1772, 0.8275], ["O", 0.2662, 0.85, 0.5445], ["O", 0.0567, 0.3749, 0.636], ["Ca", 0.7131, 0.0345, 0.4757], ["Ca", 0.7304, 0.2498, 0.5768], ["Ca", 0.203, 0.6886, 0.9274], ["Ca", 0.5026, 0.3284, 0.8246], ["Ca", 0.2191, 0.0352, 0.5664], ["Ga", 0.4757, 0.1258, 0.5516], ["Ca", 0.9894, 0.9373, 0.7288], ["O", 0.1141, 0.8357, 0.8154], ["Ga", 0.8402, 0.7677, 0.5032], ["O", 0.4173, 0.6091, 0.7239], ["O", 0.2057, 0.8382, 0.8881], ["O", 0.3696, 0.8916, 0.7985], ["Ca", 0.7816, 0.8603, 0.919], ["Ga", 0.4695, 0.4122, 0.568], ["Ca", 0.0446, 0.4168, 0.9257], ["O", 0.9337, 0.6229, 0.8183], ["Ca", 0.0271, 0.1689, 0.6401], ["O", 0.6697, 0.0768, 0.7032], ["Ca", 0.3637, 0.5651, 0.659], ["O", 0.904, 0.1463, 0.5879], ["Ga", 0.6722, 0.9388, 0.5586], ["O", 0.875, 0.3666, 0.421], ["O", 0.5129, 0.442, 0.4515], ["O", 0.1119, 0.1489, 0.4233], ["Ca", 0.3272, 0.2431, 0.6214], ["O", 0.1883, 0.5954, 0.798], ["O", 0.5779, 0.1539, 0.8152], ["O", 0.7291, 0.2926, 0.6528], ["O", 0.562, 0.199, 0.9652], ["N", 0.9225, 0.9158, 0.8777], ["O", 0.1727, 0.0512, 0.9625], ["O", 0.7918, 0.4528, 0.5895], ["O", 0.8538, 0.3682, 0.9949], ["O", 0.4045, 0.1258, 0.7026], ["O", 0.5715, 0.8526, 0.7031], ["Ga", 0.6007, 0.6722, 0.5251], ["N", 0.6273, 0.0837, 0.5366], ["Ca", 0.1935, 0.0058, 0.7925], ["O", 0.4363, 0.3374, 0.7584], ["O", 0.9854, 0.0621, 0.7801], ["O", 0.4352, 0.1058, 0.8975], ["Ca", 0.9975, 0.1096, 0.9097], ["Ga", 0.1993, 0.2419, 0.8518], ["O", 0.9686, 0.4455, 0.7106], ["Ca", 0.4783, 0.0087, 0.8399], ["O", 0.5371, 0.5573, 0.5587], ["O", 0.7465, 0.0394, 0.9553], ["Ca", 0.2709, 0.0114, 0.9091], ["Ga", 0.2651, 0.0351, 0.6896], ["O", 0.1896, 0.5529, 0.69], ["O", 0.1926, 0.2449, 0.5735], ["Ga", 0.7706, 0.207, 0.6967], ["Ca", 0.4559, 0.2941, 0.9166], ["O", 0.9245, 0.1613, 0.6948], ["O", 0.5326, 0.0375, 0.4489], ["O", 0.3738, 0.6277, 0.8806], ["N", 0.826, 0.9261, 0.5253], ["O", 0.2092, 0.3138, 0.7104], ["Ca", 0.9607, 0.2384, 0.4692], ["O", 0.5545, 0.7977, 0.9517]]}, "definitions": "The barrier for holes is the channel's valence edge less the insulator's, and that for electrons is the insulator's conduction edge less the channel's. By our own rule, the glass's valence edge passes over one filled level for every 20 anions, which in oxides usually puts it 0.2 to 0.7 eV under the highest, and with nitrogen can put it further. Its conduction edge passes over up to as many empty levels that are spread over fewer than ten atoms.", "run_times": ["r²SCAN and HSE06 on the channel's crystal in our DFT code (8 atoms): 44 s on 16 vCPUs (Intel Xeon).", "melt, quench and vibrations of the glass with PET-MAD, 6 runs (113 atoms): 1,853 to 2,839 s each on 4 vCPUs (AMD EPYC).", "r²SCAN relaxation of the glass in our DFT code, 6 runs (113 atoms): 197 to 545 s each on 16 vCPUs (AMD EPYC).", "levels of the glass in our DFT code, once with HSE06 and twice with dielectric-dependent PBE0, 6 runs (113 atoms): 411 to 790 s each on 16 vCPUs (AMD EPYC, Intel Xeon).", "melt and quench of the insulator on the channel with PET-MAD, 10 runs (250 atoms): 606 to 1,412 s each on 16 vCPUs (AMD EPYC, Intel Xeon).", "r²SCAN relaxation of the stack in our DFT code, 10 runs (250 atoms): 272 to 870 s each on 16 vCPUs (AMD EPYC)."]}